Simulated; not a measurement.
{"formula": "Ba2CaTeO6", "space_group": "Fm-3m", "property": "point defect", "of": {"defect": "K on Ba's site"}, "method": {"name": "DD-RSH-CAM supercell at one k-point, with the atoms held where r²SCAN left them after a search in PBEsol (or, for a state with two separate holes, where PBEsol+U then moved them), and corrected for its size", "program": "VASP 6.6.1, with our DFT code for the band gap and the permittivities, and pydefect 0.10.1 for the correction", "known_error": "Four deep acceptors' levels were 0.4 to 1.2 eV deeper than measured. No level for a second hole on a separate O was checked against measurement."}, "notes": ["Charges from +1 to −1 were calculated, in a supercell of 60 atoms whose images lie 10.3 Å apart. There, at one mean-value k-point, away from Γ, VASP relaxed nine defect structures with PBEsol, and then, with r²SCAN, the best at each charge that the defect held. A relaxation stops, often at its first step in the second functional, once it is predicted to gain under 4 meV more in the first or 8 meV in the second, and that gain is counted. One that runs out of steps may have up to 50 meV left. The size correction (after Kumagai and Oba) uses a static permittivity of 17.1.", "VASP then ran DD-RSH-CAM on three of the defect's structures and on the perfect cell, with the atoms held. Those are the states that were stable in r²SCAN or might become so, and the hybrid hasn't tested any other charge. The valence-band top is the perfect cell's highest level, moved by r²SCAN's step from its k-point to the true top, and the gap of 6.9 eV is DD-RSH-CAM's by our DFT code. These values leave out spin–orbit coupling, which hardly changes the ground state's gap. DD-RSH-CAM's share of exact exchange falls from 100% at short range to 27% at long range, which is the inverse of the crystal's electronic permittivity, and is half way between at 0.3 Å.", "The remaining notes are on the crystal's structure and ground state.", "The gap in r²SCAN is typically 20 to 30% too narrow, by our tests."], "caution": "Some of these results are doubtful; see the notes after them.", "values": {"host_band_gap_eV": 6.89, "stable_charges": [1, 0, -1], "further_charges_may_be_stable": true, "transition_levels": [{"charges": "+1/0", "above_valence_band_eV": 1.36, "below_conduction_band_eV": 5.53}, {"charges": "0/-1", "above_valence_band_eV": 1.51, "below_conduction_band_eV": 5.38}]}, "structure": {"cell": {"a": 8.409}, "sites": [["Ba", "8c", 0.25, 0.25, 0.25], ["Ca", "4a", 0, 0, 0], ["Te", "4b", 0.5, 0.5, 0.5], ["O", "24e", 0.2705, 0, 0]], "relaxed_in": "r²SCAN", "starting_structure": "a calculated one from the Materials Project"}, "ground_state": {"method": "r²SCAN", "program": "our DFT code", "energy_above_hull_meV_per_atom": 0, "magnetic_order": "none"}, "notes_on_the_results": {"notes": ["At a charge of +1, DD-RSH-CAM was also run on a state with two holes on separate O atoms and parallel spins, which PBEsol and r²SCAN seldom keep. For its structure, VASP relaxed the state at a charge of 0 in PBEsol with a Hubbard U of 7 eV on O's 2p shell. It then started a second hole on each of two likely O atoms nearby, in turn, and kept the lowest result. The atoms' moves as that hole settled were added to the structure that the hybrid has at 0, and the atoms were held there. No energy here includes the U. With its holes 5.1 Å apart, and 2.9 and 3.0 Å from the defect, it lies 0.25 eV below the search's own state at a charge of +1, and so is the one that counts. The search's state has no spin, and holds both holes in an O–O bond of 1.54 Å, a peroxide. The search may have missed a peroxide on another pair of O atoms that is lower than either state. That would put the second hole's level further above the valence-band top, and could leave the charge between the two levels unstable. Relaxing in the hybrid could reverse the two states' order. The separate holes were calculated on no other pair of O atoms, nor with opposed spins, so a state with two holes may lie lower than any here. Nor was a third hole started on a further O, which might add a level.", "As the Fermi level rises through the gap, the defect's charge goes from +1 to 0, then −1. (+1/0) lies 1.36 eV above the valence-band top and 5.53 eV below the conduction-band bottom. (0/−1) lies 1.51 eV above the valence-band top and 5.38 eV below the conduction-band bottom.", "Counting from the valence-band top, the study from r²SCAN's energies, in HSE06's gap of 5.2 eV, has (0/−1) at 0.82 eV. That puts (0/−1) 4.40 eV below HSE06's conduction-band bottom. That study's energy at a charge of 0 isn't plain r²SCAN's, whose self-interaction tends to spread a carrier. The trapped hole's energy is taken from its orbital, as calculated in the same structure without that carrier. That study's figures are by VASP.", "At a charge of −1, it has 12 O at 3.03 to 3.06 Å, 4 Ca at 3.59 Å and 4 Te at 3.66 Å, where Ba had 12 O at 2.98 Å, 4 Ca at 3.64 Å and 4 Te at 3.64 Å. At a charge of 0, with one unpaired electron and 89% of the atoms' spin on two O, it has 12 O at 2.98 to 3.16 Å, 3 Ca at 3.52 to 3.60 Å and 1 Te at 3.60 Å, where Ba had 12 O at 2.98 Å, 3 Ca at 3.64 Å and 1 Te at 3.64 Å. At a charge of +1, with two unpaired electrons and 85% of the atoms' spin on three O, it has 12 O at 2.87 to 3.17 Å, where Ba had 12 O at 2.98 Å.", "At a charge of +1, DD-RSH-CAM leaves a force of 1.3 eV/Å, net of any in the perfect cell, on an atom, so that state might gain up to some tenths of an eV by relaxing. With self-interaction taken out, the study in r²SCAN traps a hole 0.82 eV from the valence-band top, at a charge of 0. Methods can differ by half an eV or more on such a carrier, even on one structure.", "Except in the state with two separate holes, each charge's spin was chosen at a k-point that splits degenerate levels, and in PBEsol unless another came close there, so a higher one may be the true one. Only the nearest neighbours are listed, so longer bonds may be left out.", "The charge 0 is stable by only 0.07 eV, which is within this method's error, so it may not be stable at all. No opposite charge draws the last hole at a charge of +1, and the hybrid wasn't run on a hole that traps itself in the perfect crystal. So it may belong or pass to the host, and that charge may not be stable. In our tests on nine oxides of Zn, Cd or main-group metals, DD-RSH-CAM's gap was always wider than the measured one, by 0.7 eV on average. So this gap may be too wide, and levels may lie nearer one edge or both than is given."]}, "run_times": {"this_property": ["Our DFT code, r²SCAN DFPT permittivity and Born charges with their ground state (10 atoms, 4×4×4 k-mesh, further k-points of its own for the field's response): 14 s on 4 vCPUs (Intel Xeon 6975P-C).", "Our DFT code, RPA@r²SCAN dielectric matrix at one q-point with its ground state (10 atoms, 4 k-points, 1,334 empty bands, 150 eV screening cutoff): 6 s on 16 vCPUs (AMD EPYC).", "Our DFT code, DD-RSH-CAM single point (10 atoms, 4×4×4 k-mesh): 17 s on 16 vCPUs (Intel Xeon).", "Our DFT code, DD-RSH-CAM's screened stand-in single point with band energies (10 atoms, 4×4×4 k-mesh, bands at 1 k-point): 13 s on 16 vCPUs (AMD EPYC).", "Our DFT code, HSE06 single point with band energies (10 atoms, 4×4×4 k-mesh, bands at 1 k-point): 30 s on 16 vCPUs (AMD EPYC).", "Our DFT code, r²SCAN single point with band energies (10 atoms, 5×5×5 k-mesh, bands at 4 k-points): 4 s on 4 vCPUs (AMD EPYC).", "Our DFT code, r²SCAN DFPT Γ-point phonons, permittivity and Born charges with their ground state (10 atoms, 4×4×4 k-mesh, further k-points of its own for the field's response): 63 s on 4 vCPUs (Intel Xeon Platinum 8488C).", "pydefect, finite-size charge corrections, 18 runs: 2 to 3 s each on 4 vCPUs, summing to 42 s.", "Its runs, timed or not, include those on the perfect crystal, and the semilocal search for the defect's structures."]}}